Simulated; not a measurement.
{"formula": "UO2I", "space_group": "Cmcm", "property": "Bader charges", "method": {"name": "r²SCAN+rVV10, with Bader's analysis of the density", "program": "our DFT code", "known_error": "In our tests on over 100 crystals, our DFT code's and VASP's mean charges of an element differed by 0.01 e in the median, and by about 0.3 e at most, in perchlorates, where our DFT code's match a calculation with all the electrons."}, "notes": ["Sites are numbered by element in the order of the structure's list, and are given only where an element's atoms differ by 0.05 e or more.", "A Bader charge is not an oxidation state: in a salt it's usually smaller, and in an alloy it also counts how the atoms share the space.", "Our own script averages the atoms' charges, and gives any maximum of the density on a bond between two like atoms of a non-metal or metalloid to those atoms.", "The values leave out spin–orbit coupling.", "The remaining notes are on the crystal's structure and ground state.", "A partly filled 5f shell has several states in r²SCAN, and a calculation can end in one that is up to 0.1 eV per atom above the lowest, with another gap and another ranking of the magnetic orders.", "The ground state's moments on uranium are the spins alone, without the orbital moments that spin–orbit coupling brings. The real moments on uranium, and their order, may be quite different, or they may vanish.", "r²SCAN puts the filled 5f levels of uranium too high and the empty ones too low, so the real gap may be much wider than r²SCAN's, as it was by 1.5 to 2 eV in our tests of three dioxides.", "With spin–orbit coupling a gap in r²SCAN+rVV10 is usually too narrow, so it needn't be nearer the real one than the gap without.", "r²SCAN+rVV10 can choose the wrong magnetic order, or give one to a crystal that really has none."], "caution": "The crystal's structure or ground state is in some doubt; see the notes after the results.", "values": {"mean_charges_e": {"U": 2.73, "O": -1.13, "I": -0.48}, "charges_of_unlike_sites_e": {"O1": -1.09, "O2": -1.16}, "mean_basin_volumes_Å3": {"U": 16.4, "O": 14.7, "I": 46.1}}, "structure": {"cell": {"a": 4.123, "b": 21.854, "c": 4.074}, "sites": [["U", "4c", 0, 0.0701, 0.25], ["O", "4c", 0, 0.5701, 0.25], ["O", "4c", 0, 0.9665, 0.25], ["I", "4c", 0, 0.8188, 0.25]], "relaxed_in": "r²SCAN+rVV10", "starting_structure": "a guess, made by putting other elements into another crystal's structure, and relaxing or resizing it with learned potentials"}, "ground_state": {"method": "r²SCAN+rVV10", "program": "our DFT code", "energy_above_hull_meV_per_atom": 0, "magnetic_order": "antiferromagnetic"}, "notes_on_the_results": {"notes": ["The remaining notes are on the crystal's structure and ground state.", "In its magnetic order, a distortion shifts atoms by up to 0.05 Å, which is averaged out in the structure that is given."]}, "run_times": {"this_property": ["Our DFT code, r²SCAN+rVV10 single point with Bader charges (16 atoms, 240 k-points, spin-polarised): 2.6 min on 16 vCPUs (AMD EPYC)."]}}